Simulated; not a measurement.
{"formula": "KPtO2", "space_group": "Cmcm", "property": "relaxed structure and formation energy", "method": {"name": "r²SCAN", "program": "our DFT code", "known_error": "On oxides and halides in our tests, it missed measured formation enthalpies by 0.07 eV per atom and volumes by 1% on average. Its competing phases and elements may have used any of our builds. Put on one zero, their energies agreed within 0.13 meV per atom in nine of ten, but about one magnetic run in fifty ended in another state."}, "notes": ["A learned potential took the relaxation's first steps, and DFT finished it. No distortion of lower symmetry was looked for, except any that an order of spins or orbitals brings, so the crystal may be unstable against one.", "The values with spin–orbit coupling rest on a further run, with no atom moved and the spins started along c. All the others leave it out. In our tests on six compounds, our DFT code and VASP differed by 0.01 eV per atom on average in the coupling's effect on the formation energy.", "The hull is built from a list of measured and predicted phases of these elements, in the same method. Most of those were relaxed by a learned potential and then loosely by DFT, which in a few left the potential's cell as it was.", "In our tests the cohesive energies of 22 transition metals missed by 0.4 eV per atom on average, and a compound carries its elements' errors in proportion.", "The formation energy is relative to bcc K, fcc Pt and O₂ molecules.", "Our list of phases has no other structure of this formula, so none was compared.", "Its gap is called direct or indirect in the zone of the magnetic cell, which is twice as large as the crystal's primitive cell and folds its bands.", "r²SCAN can choose the wrong magnetic order, or give one to a crystal that really has none."], "caution": "Some of these results are doubtful; see the notes after them.", "values": {"formation_energy_eV_per_atom": -1.059, "energy_above_hull_meV_per_atom": 31, "cohesive_energy_eV_per_atom": 4.11, "band_gap_eV": 0.62, "gap_is_direct": true, "least_direct_gap_eV": 0.62, "density_g_per_cm3": 5.72, "volume_Å3_per_atom": 19.3, "magnetic_order": "antiferromagnetic", "kind_of_order_is_decided_in_this_method": true, "net_moment_μB_per_formula_unit": 0.0, "formation_energy_with_spin_orbit_eV_per_atom": -1.069, "band_gap_with_spin_orbit_eV": 0.55, "dimensions_of_bonding": 3, "is_polar": false, "nearest_neighbours_Å": {"Pt–O": 1.97, "K–O": 2.68}, "neighbours": {"K": "6 O (2 at 2.68 and 4 at 2.87 Å) [distorted KO₆ trigonal prism]", "Pt": "4 O at 1.97 Å [PtO₄ square, angles 80 to 103°]", "O": "2 Pt at 1.97 Å (100° apart) and 3 K (1 at 2.68 and 2 at 2.87 Å)"}, "shortest_distances_of_other_pairs_Å": {"Pt–Pt": 3.02, "K–Pt": 3.25, "K–K": 3.89}, "lowest_mixture_of_other_formulas": [{"formula": "K3Pt2O4", "space_group": "Cmcm", "share_of_atoms": 0.519, "formation_energy_eV_per_atom": -1.209, "structure_is_from": "the Materials Project"}, {"formula": "K2Pt3O7", "space_group": "Pnma", "share_of_atoms": 0.462, "formation_energy_eV_per_atom": -1.0, "structure_is_by_analogy": true}, {"formula": "Pt", "share_of_atoms": 0.019}], "energy_above_that_mixture_meV_per_atom": 31}, "structure": {"cell": {"a": 4.392, "b": 11.633, "c": 6.045}, "sites": [["K", "4c", 0, 0.2027, 0.25], ["Pt", "4c", 0, 0.4971, 0.25], ["O", "8f", 0, 0.3915, 0.5054]], "relaxed_in": "r²SCAN", "before_relaxation": {"source": "a calculated one from the Alexandria database", "space_group": "Cmcm", "cell": {"a": 4.679, "b": 11.626, "c": 6.13}, "sites": [["K", "4c", 0, 0.1985, 0.25], ["Pt", "4c", 0, 0.4978, 0.25], ["O", "8f", 0, 0.3907, 0.504]]}}, "notes_on_the_results": {"notes": ["Through its 4 O, Pt shares edges with 2 Pt. That count leaves out K.", "In its magnetic order, a distortion strains the crystal by up to 0.6%, which is averaged out in the structure that is given. Before that averaging, Pt has 4 O (2 at 1.95, 1 at 1.98 and 1 at 1.99 Å).", "Where a spin is spread over several atoms, as here, the gap in r²SCAN was typically about half of HSE06's in our tests."]}, "run_times": {"relaxation_and_ground_state": ["The learned potential PET-MAD, first guess at the structure, which DFT may not use (8 atoms): 16 s on 4 vCPUs (AMD EPYC).", "Our DFT code, r²SCAN single point, 6 runs (8 atoms): from 7 s (162 k-points, light settings) to 22 s (288 k-points, spin-polarised, light settings) on 4 vCPUs (Intel Xeon), summing to 80 s.", "Our DFT code, r²SCAN single point, 12 runs (spin-polarised): from 8 s (16 atoms, 96 k-points, light settings) to 45 s (16 atoms, 192 k-points) on 16 vCPUs (Intel Xeon), summing to 4.0 min.", "Our DFT code, r²SCAN relaxation, 12 runs: from 12 s (8 atoms, 240 k-points, 4 steps) to 50 s (16 atoms, 150 k-points, spin-polarised, 7 steps) on 16 vCPUs (Intel Xeon), summing to 6.0 min.", "Our DFT code, r²SCAN single point with band energies, 3 runs (16 atoms, spin-polarised): from 9 s (36 k-points, bands at 17 k-points) to 1.8 min (192 k-points, bands at 130 k-points) on 16 vCPUs (Intel Xeon), summing to 3.6 min.", "Our DFT code, r²SCAN+SOC single point with band energies (16 atoms, 36 k-points, bands at 17 k-points): 44 s on 16 vCPUs (Intel Xeon).", "Together these used 3.9 vCPU-hours."]}}